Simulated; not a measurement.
{"formula": "C12H15N5O5", "space_group": "P-1", "property": "Bader charges", "method": {"name": "r²SCAN+rVV10, with Bader's analysis of the density", "program": "our DFT code", "known_error": "In our tests on over 100 crystals, our DFT code's and VASP's mean charges of an element differed by 0.01 e in the median, and by about 0.3 e at most, in perchlorates, where our DFT code's match a calculation with all the electrons."}, "notes": ["Sites are numbered by element in the order of the structure's list, and are given only where an element's atoms differ by 0.05 e or more.", "A Bader charge is not an oxidation state: in a salt it's usually smaller, and in an alloy it also counts how the atoms share the space.", "Our own script averages the atoms' charges, and gives any maximum of the density on a bond between two like atoms of a non-metal or metalloid to those atoms."], "caution": "The crystal's structure or ground state is in some doubt; see the notes after the results.", "structure": {"cell": {"a": 7.702, "b": 8.099, "c": 12.029, "alpha": 72.9, "beta": 79.88, "gamma": 62.84}, "sites": [["C", "2i", -0.0053, 0.4235, 0.2464], ["C", "2i", 0.0589, 0.4284, 0.6967], ["C", "2i", 0.0576, 0.7293, 0.6923], ["C", "2i", 0.1566, 0.4316, 0.5895], ["C", "2i", 0.1522, 0.732, 0.5812], ["C", "2i", 0.2038, 0.5843, 0.53], ["C", "2i", 0.2819, 0.9909, 0.9195], ["C", "2i", 0.3609, 0.1345, 0.9034], ["C", "2i", 0.3836, 0.8441, 0.8501], ["C", "2i", 0.4606, 0.2128, 0.3405], ["C", "2i", 0.4593, 0.6917, 0.224], ["C", "2i", 0.4727, 0.9499, 0.2781], ["H", "2i", -0.017, 0.6864, 0.2609], ["H", "2i", 0.0961, 0.6374, 0.0065], ["H", "2i", 0.1934, 0.3143, 0.5503], ["H", "2i", 0.1426, 0.318, 0.1047], ["H", "2i", 0.13, 0.0711, 0.8923], ["H", "2i", 0.1836, 0.853, 0.5371], ["H", "2i", 0.2758, 0.5892, 0.4442], ["H", "2i", 0.2921, 0.5266, 0.079], ["H", "2i", 0.2736, 0.9225, 1.0116], ["H", "2i", 0.303, 0.2707, 0.3571], ["H", "2i", 0.3002, 0.7525, 0.2312], ["H", "2i", 0.5058, 0.3277, 0.3071], ["H", "2i", 0.4675, 0.8793, 0.579], ["H", "2i", 0.4815, 0.4045, 0.6932], ["H", "2i", 0.4834, 0.3843, 0.8445], ["O", "2i", 0.0688, 0.0111, 0.6855], ["O", "2i", 0.0738, 0.1082, 0.1631], ["O", "2i", 0.3227, 0.231, 0.9732], ["O", "2i", 0.375, 0.6906, 0.8787], ["O", "2i", 0.3846, 0.9122, 0.3688], ["N", "2i", 0.0156, 0.8852, 0.7398], ["N", "2i", 0.0921, 0.4301, 0.1418], ["N", "2i", 0.1437, 0.5824, 0.089], ["N", "2i", 0.4771, 0.1555, 0.8047], ["N", "2i", 0.4793, 0.8972, 0.7475]], "relaxed_in": "r²SCAN+rVV10", "starting_structure": "a measured one from the Crystallography Open Database"}, "values": {"mean_charges_e": {"C": 0.52, "H": 0.16, "O": -0.95, "N": -0.79}, "charges_of_unlike_sites_e": {"C1": 0.54, "C2": -0.03, "C3": 0.31, "C4": -0.04, "C5": -0.01, "C6": 0.0, "C7": -0.04, "C8": 1.5, "C9": 1.51, "C10": 0.31, "C11": 0.29, "C12": 1.94, "H1": 0.1, "H2": 0.41, "H3": 0.07, "H4": 0.52, "H5": 0.14, "H6": 0.13, "H7": 0.06, "H8": 0.41, "H9": 0.12, "H10": 0.06, "H11": 0.08, "H12": 0.08, "H13": 0.08, "H14": 0.06, "H15": 0.11, "O1": -0.52, "O2": -0.56, "O3": -1.23, "O4": -1.22, "O5": -1.22, "N1": 0.26, "N2": -0.93, "N3": -0.71, "N4": -1.29, "N5": -1.29}, "mean_basin_volumes_Å3": {"C": 8.5, "H": 5.4, "O": 16.1, "N": 11.0}}, "ground_state": {"method": "r²SCAN+rVV10", "program": "our DFT code", "energy_above_hull_meV_per_atom": 290, "magnetic_order": "none"}, "notes_on_the_results": {"notes": ["The remaining notes are on the crystal's structure and ground state.", "Its volume ends 8% smaller and its cell's c ends 7% shorter than in the measured structure from which it began. The calculation leaves out thermal and zero-point expansion.", "In our tests on crystals of molecules, so narrow a gap in r²SCAN+rVV10 was typically 25 to 40% narrower than HSE06's, which may itself be too narrow."]}, "run_times": {"this_property": ["Our DFT code, r²SCAN+rVV10 single point with Bader charges (74 atoms, 75 k-points): 33 s on 16 vCPUs (AMD EPYC)."]}}